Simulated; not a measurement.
{"formula": "C4H5N5O2", "space_group": "P2_1/c", "property": "Bader charges", "method": {"name": "r²SCAN+rVV10, with Bader's analysis of the density", "program": "our DFT code", "known_error": "In our tests on over 100 crystals, our DFT code's and VASP's mean charges of an element differed by 0.01 e in the median, and by about 0.3 e at most, in perchlorates, where our DFT code's match a calculation with all the electrons."}, "notes": ["Sites are numbered by element in the order of the structure's list, and are given only where an element's atoms differ by 0.05 e or more.", "A Bader charge is not an oxidation state: in a salt it's usually smaller, and in an alloy it also counts how the atoms share the space.", "Our own script averages the atoms' charges, and gives any maximum of the density on a bond between two like atoms of a non-metal or metalloid to those atoms.", "The remaining notes are on the crystal's structure and ground state.", "In a crystal of molecules, the gap in r²SCAN+rVV10 was typically 35 to 45% narrower than by G₀W₀ in our tests."], "structure": {"cell": {"a": 3.486, "b": 15.933, "c": 11.147, "beta": 97.9}, "sites": [["C", "4e", 0.0361, 0.188, 0.2118], ["C", "4e", 0.0554, 0.1724, 0.3366], ["C", "4e", 0.1421, 0.1354, 0.1201], ["C", "4e", 0.2153, 0.0984, 0.4055], ["H", "4e", 0.0683, 0.1458, 0.5638], ["H", "4e", 0.309, 0.6483, 0.6934], ["H", "4e", 0.3188, 0.0493, 0.5737], ["H", "4e", 0.3833, 0.0583, 0.8938], ["H", "4e", 0.4601, 0.5187, 0.7196], ["O", "4e", 0.369, 0.0419, 0.3518], ["O", "4e", 0.5698, 0.5691, 0.6889], ["N", "4e", 0.0831, 0.7399, 0.113], ["N", "4e", 0.1122, 0.7347, 0.811], ["N", "4e", 0.1754, 0.7079, 0.7038], ["N", "4e", 0.193, 0.0979, 0.5233], ["N", "4e", 0.2303, 0.0908, 0.047]], "relaxed_in": "r²SCAN+rVV10", "starting_structure": "a measured one from the Crystallography Open Database"}, "values": {"mean_charges_e": {"C": 0.94, "H": 0.57, "O": -1.25, "N": -0.83}, "charges_of_unlike_sites_e": {"C1": 0.62, "C2": 0.55, "C3": 1.0, "C4": 1.61, "H1": 0.49, "H2": 0.59, "H3": 0.51, "H4": 0.63, "H5": 0.64, "N1": -0.64, "N2": -0.61, "N3": -0.3, "N4": -1.32, "N5": -1.27}, "mean_basin_volumes_Å3": {"C": 7.4, "H": 2.2, "O": 17.7, "N": 15.4}}, "ground_state": {"method": "r²SCAN+rVV10", "program": "our DFT code", "energy_above_hull_meV_per_atom": 227, "magnetic_order": "none"}, "notes_on_the_results": {"notes": ["The remaining notes are on the crystal's structure and ground state.", "Its volume ends 9% smaller than in the measured structure from which it began. The calculation leaves out thermal and zero-point expansion."]}, "run_times": {"this_property": ["Our DFT code, r²SCAN+rVV10 single point with Bader charges (64 atoms, 72 k-points): 62 s on 16 vCPUs (AMD EPYC)."]}}